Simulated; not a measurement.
{"property": "adsorption energy", "adsorbate": "ZrCp2Cl2", "adsorbate_name": "dichlorobis(cyclopentadienyl)zirconium", "adsorbate_formula": "C10H10Cl2Zr", "surface": "bare Cu(111)", "series": ["Adsorption of compounds of Zr on bare Cu(111), changing the ligands", "Adsorption of the compounds MCp2Cl2 on bare Cu(111), changing the central atom M", "Adsorption of ZrCp2Cl2 on the metals, nitrides and oxides that meet in selective deposition, changing the surface"], "definition": "The energy of the slab with one adsorbate, less those of the relaxed clean slab and the free adsorbate, so that a negative one means binding. It has no zero-point, thermal or spin–orbit term.", "method": "Plane-wave PAW DFT, with a dipole correction and Gaussian smearing of 0.2 eV, extrapolated to none. r²SCAN+rVV10 relaxed the slabs at a cutoff of 570 eV with a shifted 2×2 mesh, and their energies are single points with a shifted 4×4 mesh. rev-vdW-DF2 and vdW-DF2 each relaxed the lowest structure and its references again, with no search of its own (so a looser form may be lower in it) and with the slab scaled to its own lattice, at 510 eV (570 for vdW-DF2). The free adsorbate is in a box, at Γ with 0.01 eV of smearing, relaxed from a conformer that the learned potential OrbMol chose. The DFT code's cutoffs are the middle of a smooth edge, and its single points have its search for lower electronic states. The slab's runs have no spin.", "slab": "The slab was cut from the bulk crystal, with 4 atomic layers. The lowest 2 are held at the bulk's places. Its cell has 64 Cu, and one adsorbate on one side, which is 1.14 per nm².", "search": "The learned potential PET-MAD with D3 and another learned potential proposed poses from 240 starts and 48 further moves. DFT took a few steps in 14 trials, and went on to relax 4. The search was for the whole molecule, and didn't look for its reactions, whose products may lie much lower. A further search with PET-MAD, from 80 more starts, let the molecule's ligands slip on its metal, and DFT's trials include its best whole poses. Starts were put in contact, so a barrier may lie between the gas and a structure here.", "known_errors": "Against 16 measured energies of NH₃ and small organic molecules on Cu, Ag, Au and Pt, r²SCAN+rVV10 failed our check. It missed them by 0.22 eV on average (31% of their mean), always binding too strongly, and changes between like cases by 0.22 eV (42%). The other methods' errors in the energies were 11% in rev-vdW-DF2, 34% in vdW-DF2 and 55% in RPBE (4 cases). None of those adsorbates had Cl or Zr. Against the RPA on its own structures, on Cu, Ru, Mo and TiN, r²SCAN+rVV10 bound molecules more strongly by 0.42 eV on average (44%, in 38 cases), and atoms and radicals by 0.45 eV (12%, in 17). rev-vdW-DF2 did so by 21% and 13%. In 70 random cases, two searches that were at least as thorough as this one differed by over 0.05 eV in five (by up to 1.2 eV, or about 50%), and in a sixth only one of them found a minimum with the molecule whole. So a lower structure is missed in a few per cent or more. In 25 cases, 1.3 to 2 times the area moved the energy by 0.02 eV on average (1%), and 0.19 at most. On ten metallic faces two more held layers moved CO's and O's energies by 0.06 eV on average (2%), and by 0.13 at most.", "adsorption_energy_eV": {"r²SCAN+rVV10": -1.16, "rev-vdW-DF2": -0.74, "vdW-DF2": -0.59}, "agreement": "The 3 functionals agree on the sign. They span 0.57 eV, or 49% of r²SCAN+rVV10's value.", "log10_of_the_desorption_rate_per_s": {"about": "Only an estimate, which takes the binding energy for the barrier. Its prefactor of 1e16 per second is assumed, and could be off by two or three powers of ten. Each 0.1 eV of error in the energy is about another, and r²SCAN+rVV10 mostly binds too strongly, so the true rate is probably higher, and may lie outside the range. A reaction may come first.", "150 °C": {"r²SCAN+rVV10": 2, "range_over_the_functionals": [2, 9]}, "300 °C": {"r²SCAN+rVV10": 6, "range_over_the_functionals": [6, 11]}}, "in_r²SCAN+rVV10": {"geometry": {"about": "A bond here is a distance within 0.4 Å of the sum of two covalent radii, or 0.3 Å with H.", "binding": "1 of its Cl is bonded to 2 Cu of the surface; its Zr is bonded to 2 Cu of the surface; 1 of its Cl is bonded to 3 Cu of the surface.", "bonds_to_the_surface": {"adsorbate Cl (which had bonds to 1 Zr) to surface Cu": {"ang": [2.43, 2.51, 2.57, 2.62, 2.66], "bond_index_ICOBI": [0.1, 0.08, 0.08, 0.07, 0.07]}, "adsorbate Zr (which had bonds to 10 C and 2 Cl) to surface Cu": {"ang": [3.18, 3.24], "bond_index_ICOBI": [0.17, 0.14]}}, "height_of_its_lowest_Cl_over_the_outermost_Cu_ang": 2.13, "its_most_changed_bonds_free_and_adsorbed_ang": {"Zr–Cl": [[2.419, 2.642], [2.419, 2.626]], "Zr–C": [[2.546, 2.577], [2.544, 2.572], [2.531, 2.548], [2.548, 2.561]]}, "largest_move_in_the_slab_but_for_H_ang": {"Cu": 0.12}, "shortest_distance_to_its_periodic_images_ang": 4.19}, "parts_of_the_energy_eV": {"straining_the_slab": 0.08, "straining_the_adsorbate": 0.95, "between_its_periodic_images_without_the_slab": -0.02, "joining_the_two_in_those_shapes": -2.17}, "rVV10's_term_within_the_whole_eV": -0.96, "bader_charges_e": {"net_on_the_adsorbate's_atoms": -0.18, "at_its_closest_bonds_before_and_after": {"adsorbate Zr (which had bonds to 10 C and 2 Cl)": [2.19, 2.02], "adsorbate Cl (which had bonds to 1 Zr)": [-0.67, -0.66], "surface Cu": [-0.03, 0.02]}}, "dipole_of_the_free_adsorbate_debye": 4.31, "work_function_clean_and_covered_eV": [4.93, 3.02], "d_band_centre_of_the_clean_site_from_the_fermi_level_eV": {"Cu": -2.6}, "other_relaxed_structures": [{"binding": "2 of its Cl are each bonded to 1 Cu of the surface.", "closest_bonds": ["adsorbate Cl (which had bonds to 1 Zr) to surface Cu, 2.51 Å", "adsorbate Cl (which had bonds to 1 Zr) to surface Cu, 2.51 Å"], "energy_from_the_same_zero_eV": -1.04}], "structure": {"about": "In Å, from the slab's nearest atom, with z along the outward normal.", "cell_ang": [[10.07, 0.0, 0.0], [-5.035, 8.721, 0.0], [0.0, 0.0, 27.0]], "adsorbate": ["Zr 1.94 0.97 3.07", "C 3.54 2.55 4.25", "C 3.31 1.47 5.12", "C 3.86 0.30 4.53", "C 4.47 0.69 3.31", "C 4.26 2.06 3.13", "H 3.22 3.57 4.40", "H 2.82 1.53 6.08", "H 3.84 -0.70 4.94", "H 4.98 0.03 2.61", "H 4.60 2.66 2.29", "C 0.08 1.54 4.64", "C -0.58 1.30 3.41", "C -0.43 -0.06 3.09", "C 0.31 -0.68 4.14", "C 0.60 0.30 5.10", "H 0.16 2.50 5.14", "H -1.07 2.04 2.80", "H -0.83 -0.55 2.21", "H 0.58 -1.72 4.18", "H 1.12 0.13 6.03", "Cl 1.39 3.38 2.21", "Cl 2.50 -1.44 2.14"], "nearest_atoms_of_the_slab": ["Cu 0.00 0.00 0.00", "Cu 1.28 2.14 0.12", "Cu 3.82 2.15 -0.01", "Cu 2.53 0.02 0.09", "Cu 1.26 -2.22 0.03", "Cu 3.82 -2.20 0.01", "Cu 5.08 -0.01 -0.03", "Cu 2.56 4.37 0.03", "Cu 0.00 4.35 0.00", "Cu -1.25 -2.19 0.00", "Cu -1.27 2.16 -0.02", "Cu -2.51 -0.02 -0.01", "Cu 5.05 4.34 -0.01", "Cu 6.32 2.16 0.00", "Cu 2.53 -4.40 -0.01", "Cu 6.33 -2.18 0.00"]}}, "as_the_other_functionals_relaxed_it": {"rev-vdW-DF2": {"lattice_longer_by_percent": 1.3, "binding": "2 of its Cl are each bonded to 2 Cu of the surface; its Zr is bonded to 2 Cu of the surface.", "bond_from_its_Cl_to_Cu_ang": 2.5}, "vdW-DF2": {"lattice_longer_by_percent": 5.4, "binding": "Its Cl is near enough to the surface's Cu for a long or partial bond.", "distance_from_its_Cl_to_Cu_ang": 3.01}}, "orbital_levels_from_the_vacuum_eV": {"about": "An empty level within 1.2 eV of the vacuum is left out.", "r²SCAN+rVV10": {"free_adsorbate": {"highest_filled": -6.15, "lowest_empty": -2.53}}}, "runs_below": "They are those on the slab with its adsorbate, and any that ran out of memory. The references' had like inputs, and are left out with their warnings. The first steps were stopped after six on purpose, which the DFT code can call a failure.", "run_times": ["relaxations with a learned potential, and not DFT (87 atoms): 27 s on one shared H100.", "search for poses with the learned potential PET-MAD-S 1.6.0 and D3, 2 runs (87 atoms): 1,244 to 1,577 s each on 16 vCPUs (AMD EPYC).", "r²SCAN+rVV10 first steps from several poses in the DFT code, 4 runs (87 atoms): 633 to 1,288 s each on 8 vCPUs (AMD EPYC, Intel Xeon).", "r²SCAN+rVV10 relaxation, 4 runs (87 atoms): 102 to 588 s each on 8 vCPUs (AMD EPYC, Intel Xeon).", "r²SCAN+rVV10 single point, 2 runs (87 atoms): 336 to 1,007 s each on 16 vCPUs (AMD EPYC, Intel Xeon).", "rev-vdW-DF2 relaxation (87 atoms): 503 s on 8 vCPUs (AMD EPYC).", "rev-vdW-DF2 single point (87 atoms): 94 s on 16 vCPUs (AMD EPYC).", "vdW-DF2 relaxation (87 atoms): 709 s on 8 vCPUs (AMD EPYC).", "vdW-DF2 single point (87 atoms): 138 s on 16 vCPUs (AMD EPYC)."]}